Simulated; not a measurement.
{"formula": "Mg14ZnCoO16", "space_group": "P4/mmm", "property": "effective masses", "method": {"name": "r²SCAN+U without spin–orbit coupling or phonons, as the bare bands' conductivity masses, averaged over each edge's carriers at 300 K", "program": "The DFT code and BoltzTraP2 26.3.1"}, "notes": ["A carrier's mass is the harmonic mean over directions.", "The distance to the next band is the least at one k-point, among the states within 0.1 eV of the edge.", "The masses are averaged over magnetic domains.", "The moments are held in their order, which a real crystal may have lost at 300 K. Another order, even of nearly the same energy, can halve or double a heavy mass.", "Values are capped at 50 mₑ. A heavier mass is only rough, and the interpolation's noise can make it far too light.", "The calculated cell is nearly 32 copies of a smaller one. That folds the bands, so the next band can be the same one, brought from another wavevector.", "These masses can depend strongly on the U, and with the same U two codes differed by a quarter in one of our tests. Real carriers in such a crystal may hop as small polarons, which are left out.", "The remaining notes are on the crystal's structure and ground state.", "In our tests on oxides, the gap in r²SCAN with a U missed measured ones by 0.5 eV on average, and was about as often too wide as too narrow.", "r²SCAN+U can choose the wrong magnetic order, or give one to a crystal that really has none."], "caution": "Some of these results are doubtful; see the notes after them.", "values": {"electron_mass_mₑ": "over 50", "electron_masses_by_direction_mₑ": {"in the ab plane": "over 50", "along c": "over 50"}, "electron_density_of_states_mass_mₑ": 22, "effective_density_of_conduction_states_at_300_K_per_cm3": 2.5e+21, "distance_to_the_next_conduction_band_of_its_spin_eV": 0.75, "hole_mass_mₑ": 13, "hole_masses_by_direction_mₑ": {"in the ab plane": "over 50", "along c": 4.5}, "hole_density_of_states_mass_mₑ": 11, "effective_density_of_valence_states_at_300_K_per_cm3": 9.4e+20, "distance_to_the_next_valence_band_of_its_spin_eV": 0.01}, "structure": {"cell": {"a": 8.426, "c": 4.213}, "sites": [["Mg", "2e", 0, 0.5, 0.5], ["Mg", "4k", 0.25, 0.25, 0.5], ["Mg", "4l", 0.25, 0, 0], ["Mg", "4n", 0.25, 0.5, 0], ["Zn", "1b", 0, 0, 0.5], ["Co", "1d", 0.5, 0.5, 0.5], ["O", "1a", 0, 0, 0], ["O", "1c", 0.5, 0.5, 0], ["O", "2f", 0, 0.5, 0], ["O", "4j", 0.25, 0.25, 0], ["O", "4m", 0.2528, 0, 0.5], ["O", "4o", 0.2472, 0.5, 0.5]], "relaxed_in": "r²SCAN+U (U = 2.3 eV on Co)", "starting_structure": "a calculated one from the Materials Project"}, "ground_state": {"method": "r²SCAN+U", "program": "dft", "energy_above_hull_meV_per_atom": 6, "magnetic_order": "antiferromagnetic"}, "notes_on_the_results": {"notes": ["Electrons: 1300 mₑ in the ab plane and 170 along c, with a harmonic mean of 410. Their density-of-states mass, with all bands and valleys, is 21.7 mₑ. At the edge's own wavevector, the next band of its spin lies 1.30 eV higher. Among the states within 0.1 eV of the edge, that vertical distance falls to about 0.75 eV.", "Holes: 130 mₑ in the ab plane and 4.49 along c, with a harmonic mean of 12.6. Their density-of-states mass, with all bands and valleys, is 11.2 mₑ. At the edge's own wavevector, the next band of its spin lies 0.06 eV lower. Among the states within 0.1 eV of the edge, that vertical distance falls to about 0.01 eV."], "on_the_method": {"known_error": "We have no test on magnets or on bands as narrow as its electrons' and holes', whose masses depend strongly on the functional and the U, and whose real carriers often hop as small polarons."}}, "run_times": {"this_property": ["r²SCAN+U single point with band energies, 8 runs (64 atoms, 72 k-points, spin-polarised): from 57 s (bands at 14 k-points) to 4.3 min (bands at 160 k-points) on 16 vCPUs (AMD EPYC), summing to 24 min.", "BoltzTraP2, band interpolation and Boltzmann transport (64 atoms, 10 bands, 343 irreducible k-points): 6 s on 4 vCPUs (AMD EPYC).", "Together these used 6.5 vCPU-hours."]}}